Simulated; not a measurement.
{"material": "amorphous Tb₀.₉B₀.₁O₁.₅ on 4H-SiC", "family": "amorphous insulators on GaN and silicon carbide", "design": {"channel": "4H-SiC", "host": "Tb", "guest": "B", "share": 0.1, "nitrogen": 0}, "what": "one cell of amorphous Tb₀.₉B₀.₁O₁.₅", "formula": "Tb36B4O60", "method": "Quenched from the melt with the learned potential PET-MAD, which also gave the vibrations, and relaxed with its cell in r²SCAN (our DFT code). The gap with vibrations is from one snapshot, so its difference from the gap at rest is noisy. A gap is at Γ. It passes over one filled level for every 20 anions, and up to as many empty ones that are spread over fewer than ten atoms. The optical permittivity is from r²SCAN in VASP.", "check_against_measurements": {"summary": "Barriers for holes were compared with 18 photoemission values from three groups, mostly of simple oxides on GaN. A change of insulator within one group's values was 0.63 eV off, against 1.03 eV for predicting no change, but among the metal oxides alone it was hardly better than predicting no change. Barriers for electrons failed the same check (1.6 eV off, no better than no change), and oxynitrides, the interface's own dipole and the other properties are unchecked.", "properties": {"barrier for holes": {"bar": "missed, with an error in a change of 0.63 eV, where 0.5 was allowed and predicting no change gives 1.03", "least_change_taken_as_resolved": "0.65 eV"}}, "failed": {"barrier for electrons": "an error in a change of 1.63 eV, against a bar of 0.50 and 1.60 for predicting no change"}}, "known_limit": "Against 12 measured cases on GaN and SiC, ten of this method's conduction edges were within about 0.8 eV, as often high as low. MgO's was about 3 eV too low, and that of an oxide of Al and Ti 1.5 eV too high. So a change in the barrier for electrons between insulators was no better than predicting none. Where our DFT code holds a lanthanide's 4f shell in the core, it uses pslibrary's PAW files with an added f projector. That projector was set by agreement with VASP, so a repeat in VASP isn't wholly independent.", "caveats": ["The learned potential treated Tb as Y. DFT has Tb with its 4f shell in the core, so the edges leave out any 4f levels.", "By our own rule, a cell is partly crystallised if its cations' strongest Bragg peak is over half a perfect crystal's. Glassy ones have 0.15 to 0.4 of it, and some lie between.", "The hybrid's gaps of these glasses can miss those of real films by about 2 eV either way. Silica's is 9.9 eV against a measured 8.9 (Afanas'ev and Stesmans, 2000), and MgO's barriers on GaN are 2.3 eV for holes and 0.1 for electrons, against a measured 1.2 and 2.8 (Supardan and colleagues, 2019)."], "quench_ps": 13.8, "partly_crystallised": false, "density_g_cm3": 7.703, "optical_permittivity_zz": 3.853, "gap_ev": {"r2scan": 3.984, "hse06": 4.964, "dielectric_dependent_pbe0": 5.783, "dielectric_dependent_pbe0_with_vibrations": 5.561}, "cations": {"B": {"anions_around": 3.0, "median_bond_angstrom": 1.382}, "Tb": {"anions_around": 6.278, "median_bond_angstrom": 2.295}}, "largest_force_left_ev_angstrom": 0.04, "structure_from_learned_potential": {"lattice_angstrom": [[11.33, 0.0, 0.0], [0.0, 11.33, 0.0], [0.0, 0.0, 11.33]], "sites_fractional": [["Tb", 0.3836, 0.1852, 0.6684], ["Tb", 0.9888, 0.8385, 0.9039], ["O", 0.4965, 0.7768, 0.6881], ["B", 0.1273, 0.9891, 0.3711], ["Tb", 0.9584, 0.0115, 0.1385], ["O", 0.5052, 0.7418, 0.205], ["Tb", 0.0522, 0.5341, 0.8881], ["Tb", 0.6526, 0.852, 0.6038], ["O", 0.6938, 0.6222, 0.0034], ["O", 0.2353, 0.5471, 0.8153], ["Tb", 0.3462, 0.6376, 0.6501], ["O", 0.0919, 0.9182, 0.2772], ["Tb", 0.8065, 0.3408, 0.9114], ["Tb", 0.8469, 0.6412, 0.1268], ["O", 0.5817, 0.0259, 0.5493], ["O", 0.4917, 0.0797, 0.0276], ["O", 0.4833, 0.5532, 0.8004], ["Tb", 0.9356, 0.8223, 0.3668], ["O", 0.004, 0.8987, 0.7118], ["O", 0.946, 0.8218, 0.0982], ["Tb", 0.4269, 0.9561, 0.4507], ["Tb", 0.8695, 0.3853, 0.5862], ["Tb", 0.1788, 0.8749, 0.5979], ["O", 0.8399, 0.9998, 0.2963], ["O", 0.5289, 0.2948, 0.6049], ["O", 0.2598, 0.7947, 0.7521], ["O", 0.4633, 0.5053, 0.2855], ["O", 0.0388, 0.1678, 0.2409], ["Tb", 0.6635, 0.1712, 0.6602], ["O", 0.2935, 0.2924, 0.7962], ["Tb", 0.4948, 0.3688, 0.4191], ["O", 0.5312, 0.1006, 0.7817], ["B", 0.8963, 0.1205, 0.9098], ["O", 0.1804, 0.3578, 0.0229], ["B", 0.7378, 0.3821, 0.266], ["Tb", 0.0964, 0.5661, 0.4093], ["Tb", 0.7284, 0.6161, 0.4328], ["Tb", 0.9702, 0.081, 0.6485], ["O", 0.3282, 0.007, 0.6228], ["Tb", 0.3028, 0.4478, 0.1869], ["O", 0.7234, 0.5014, 0.2389], ["O", 0.2857, 0.0219, 0.9036], ["Tb", 0.5498, 0.57, 0.1218], ["Tb", 0.1573, 0.3629, 0.6484], ["Tb", 0.666, 0.8913, 0.277], ["Tb", 0.2008, 0.2337, 0.3713], ["O", 0.0443, 0.0105, 0.4626], ["O", 0.8767, 0.0116, 0.9559], ["O", 0.0594, 0.749, 0.5028], ["O", 0.8417, 0.1499, 0.8052], ["O", 0.9883, 0.4183, 0.7439], ["O", 0.2656, 0.8735, 0.0572], ["O", 0.4717, 0.5466, 0.5233], ["O", 0.6603, 0.917, 0.0887], ["O", 0.1086, 0.0028, 0.0025], ["O", 0.5718, 0.7939, 0.4325], ["O", 0.2039, 0.5284, 0.5627], ["Tb", 0.0173, 0.3406, 0.1453], ["Tb", 0.2987, 0.708, 0.9233], ["O", 0.0316, 0.2913, 0.4996], ["O", 0.1042, 0.1714, 0.7322], ["Tb", 0.4194, 0.6738, 0.3688], ["O", 0.7324, 0.3577, 0.7369], ["O", 0.2383, 0.031, 0.3816], ["O", 0.1154, 0.6967, 0.986], ["O", 0.4692, 0.8073, 0.9311], ["Tb", 0.6616, 0.0386, 0.9394], ["Tb", 0.6004, 0.4799, 0.6608], ["O", 0.5001, 0.0008, 0.2783], ["O", 0.2437, 0.6298, 0.2798], ["O", 0.7768, 0.7326, 0.2824], ["O", 0.4745, 0.3815, 0.06], ["O", 0.1359, 0.403, 0.2827], ["O", 0.9624, 0.2053, 0.9711], ["O", 0.9094, 0.5584, 0.5028], ["O", 0.3587, 0.5767, 0.0459], ["O", 0.6432, 0.3072, 0.2875], ["O", 0.9326, 0.6754, 0.8303], ["Tb", 0.1669, 0.1881, 0.9073], ["Tb", 0.9173, 0.7051, 0.6394], ["O", 0.6876, 0.8912, 0.7973], ["O", 0.6966, 0.4357, 0.4927], ["O", 0.9994, 0.6559, 0.2624], ["O", 0.7002, 0.2243, 0.0122], ["Tb", 0.8935, 0.1732, 0.3736], ["O", 0.8158, 0.8082, 0.5127], ["Tb", 0.3693, 0.4318, 0.9055], ["Tb", 0.4616, 0.9088, 0.1047], ["Tb", 0.622, 0.7151, 0.8458], ["B", 0.2232, 0.965, 0.9886], ["O", 0.8512, 0.334, 0.2671], ["O", 0.2955, 0.281, 0.5273], ["O", 0.7144, 0.6457, 0.6594], ["O", 0.9225, 0.4672, 0.0264], ["Tb", 0.5325, 0.221, 0.1418], ["O", 0.8268, 0.1775, 0.5544], ["O", 0.3699, 0.2797, 0.2796], ["Tb", 0.4254, 0.9291, 0.7801], ["Tb", 0.1384, 0.7504, 0.1704], ["O", 0.3198, 0.7864, 0.495]]}, "structure_after_r2scan": {"lattice_angstrom": [[11.451, -0.051, -0.112], [-0.051, 11.126, -0.079], [-0.112, -0.079, 11.38]], "sites_fractional": [["Tb", 0.397, 0.1877, 0.6687], ["Tb", 0.9163, 0.8533, 0.8905], ["O", 0.5193, 0.7904, 0.7077], ["B", 0.1357, 0.9816, 0.3769], ["Tb", 0.9638, 0.0049, 0.1528], ["O", 0.5025, 0.7368, 0.2139], ["Tb", 0.0406, 0.5222, 0.8925], ["Tb", 0.6686, 0.8584, 0.6096], ["O", 0.6864, 0.5728, 0.9977], ["O", 0.2442, 0.541, 0.8004], ["Tb", 0.3777, 0.6458, 0.651], ["O", 0.0865, 0.9096, 0.2867], ["Tb", 0.7591, 0.3809, 0.9515], ["Tb", 0.8513, 0.6415, 0.1325], ["O", 0.5996, 0.0403, 0.5403], ["O", 0.4798, 0.0629, 0.0147], ["O", 0.4993, 0.5485, 0.7936], ["Tb", 0.9368, 0.8144, 0.3896], ["O", 0.0245, 0.8923, 0.7353], ["O", 0.9419, 0.8158, 0.087], ["Tb", 0.4392, 0.9619, 0.4509], ["Tb", 0.898, 0.3874, 0.5789], ["Tb", 0.1879, 0.8698, 0.6019], ["O", 0.8277, 0.9869, 0.2946], ["O", 0.5395, 0.3034, 0.6183], ["O", 0.2803, 0.7891, 0.7469], ["O", 0.4526, 0.4933, 0.2852], ["O", 0.0038, 0.1697, 0.2625], ["Tb", 0.6836, 0.1807, 0.6608], ["O", 0.2943, 0.2871, 0.7911], ["Tb", 0.4809, 0.3617, 0.4256], ["O", 0.5533, 0.0885, 0.7772], ["B", 0.8826, 0.1364, 0.9055], ["O", 0.1622, 0.362, 0.007], ["B", 0.7233, 0.3754, 0.2597], ["Tb", 0.0992, 0.5523, 0.4079], ["Tb", 0.7146, 0.597, 0.4326], ["Tb", 0.9641, 0.0573, 0.6396], ["O", 0.3409, 0.0071, 0.6241], ["Tb", 0.2934, 0.4406, 0.1739], ["O", 0.6973, 0.494, 0.2432], ["O", 0.2572, 0.0207, 0.889], ["Tb", 0.54, 0.561, 0.1268], ["Tb", 0.1844, 0.3964, 0.6457], ["Tb", 0.6607, 0.8777, 0.2701], ["Tb", 0.189, 0.236, 0.3745], ["O", 0.0672, 0.9974, 0.4762], ["O", 0.8666, 0.0426, 0.9832], ["O", 0.0712, 0.7351, 0.5121], ["O", 0.8339, 0.1165, 0.7944], ["O", 0.0151, 0.4927, 0.699], ["O", 0.2478, 0.8801, 0.0497], ["O", 0.511, 0.552, 0.5139], ["O", 0.6484, 0.8876, 0.0745], ["O", 0.1138, 0.0456, 0.0295], ["O", 0.578, 0.8037, 0.4383], ["O", 0.2573, 0.5375, 0.5329], ["Tb", 0.0066, 0.3297, 0.1379], ["Tb", 0.2783, 0.7054, 0.9199], ["O", 0.0668, 0.358, 0.4889], ["O", 0.0748, 0.2014, 0.7096], ["Tb", 0.4128, 0.6656, 0.3729], ["O", 0.7554, 0.3646, 0.7579], ["O", 0.2438, 0.0297, 0.3723], ["O", 0.1161, 0.6609, 0.0008], ["O", 0.4582, 0.7973, 0.9355], ["Tb", 0.6604, 0.0384, 0.9448], ["Tb", 0.6275, 0.4799, 0.6646], ["O", 0.5053, 0.0097, 0.2683], ["O", 0.2433, 0.625, 0.2742], ["O", 0.7789, 0.7255, 0.2959], ["O", 0.4637, 0.3705, 0.061], ["O", 0.1332, 0.3953, 0.2658], ["O", 0.942, 0.238, 0.9432], ["O", 0.9021, 0.5692, 0.4838], ["O", 0.362, 0.575, 0.0356], ["O", 0.6429, 0.286, 0.2931], ["O", 0.9115, 0.6658, 0.8459], ["Tb", 0.147, 0.1968, 0.8866], ["Tb", 0.9283, 0.6874, 0.6484], ["O", 0.733, 0.8699, 0.8222], ["O", 0.7169, 0.4102, 0.4985], ["O", 0.9983, 0.6507, 0.2629], ["O", 0.681, 0.2224, 0.0284], ["Tb", 0.8254, 0.1736, 0.3532], ["O", 0.8523, 0.8614, 0.5546], ["Tb", 0.3796, 0.4318, 0.8958], ["Tb", 0.4475, 0.8979, 0.1056], ["Tb", 0.6182, 0.7177, 0.8675], ["B", 0.2075, 0.9811, 0.99], ["O", 0.836, 0.3385, 0.2431], ["O", 0.3149, 0.2804, 0.5209], ["O", 0.728, 0.6528, 0.6343], ["O", 0.9145, 0.472, 0.0369], ["Tb", 0.5124, 0.2037, 0.1492], ["O", 0.8456, 0.183, 0.5426], ["O", 0.3573, 0.2713, 0.2749], ["Tb", 0.4175, 0.9361, 0.7961], ["Tb", 0.134, 0.7444, 0.1706], ["O", 0.3362, 0.7928, 0.4999]]}, "run_times": ["r²SCAN and HSE06 on the channel's crystal in our DFT code (8 atoms): 8 s on 16 vCPUs (Intel Xeon).", "melt, quench and vibrations of the glass with PET-MAD, 6 runs (100 atoms): 2,449 to 4,213 s each on 4 vCPUs (AMD EPYC).", "r²SCAN relaxation of the glass in our DFT code, 6 runs (100 atoms): 281 to 670 s each on 16 vCPUs (Intel Xeon).", "levels of the glass in our DFT code, once with HSE06 and twice with dielectric-dependent PBE0, 6 runs (100 atoms): 306 to 444 s each on 16 vCPUs (Intel Xeon).", "melt and quench of the insulator on the channel with PET-MAD, 10 runs (275 atoms): 1,214 to 2,626 s each on 16 vCPUs (AMD EPYC).", "r²SCAN relaxation of the stack in our DFT code, 10 runs (371 atoms): 246 to 550 s each on 16 vCPUs (Intel Xeon)."]}